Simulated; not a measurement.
{"formula": "AlRuO4", "space_group": "P2_1/c", "property": "refractive index and optical absorption", "method": {"name": "r²SCAN by independent particles, moved to HSE06's gap, without excitons, local fields, phonons or spin–orbit coupling", "program": "dft", "known_error": "We have no test on magnets, and in our tests on 54 other crystals with direct gaps over 1.2 eV, it missed the refractive index measured below the gap by 3% on average."}, "notes": ["The onsets share the error of HSE06's gap. In our one test on a magnet of a 4d or 5d metal HSE06's gap was about 2 eV wider than the measured one, and in 44 magnetic insulators of 3d metals it missed by 0.7 eV on average.", "The remaining notes are on the crystal's structure and ground state.", "r²SCAN can choose the wrong magnetic order, or give one to a crystal that really has none."], "caution": "Some of these results are doubtful; see the notes after them.", "values": {"refractive_index_at_long_wavelengths": 2.87, "electronic_permittivity": 8.25, "refractive_index_at_589_nm": 4.3, "refractive_index_at_589_nm_by_polarisation": {"nearly perpendicular to the bc plane": 3.37, "along b": 4.66, "at 7° from c": 4.78}, "birefringence_at_long_wavelengths": 0.231, "birefringence_at_589_nm": 1.402, "abbe_number": null, "onset_of_direct_absorption_at_1_per_μm_eV": 1.89, "onset_above_band_gap_eV": 0.12, "onset_of_direct_absorption_at_10_per_μm_eV": 2.07, "direct_absorption_at_589_nm_per_μm": 17, "efficiency_of_an_ideal_solar_cell_0.5_μm_thick_by_direct_absorption_percent": 23.2}, "structure": {"cell": {"a": 5.343, "b": 4.495, "c": 5.357, "beta": 114.05}, "sites": [["Al", "2a", 0, 0, 0], ["Ru", "2d", 0.5, 0, 0.5], ["O", "4e", 0.1496, 0.1975, 0.3456], ["O", "4e", 0.3424, 0.692, 0.6476]], "relaxed_in": "r²SCAN", "starting_structure": "a calculated one from the Alexandria database"}, "ground_state": {"method": "r²SCAN", "program": "dft", "energy_above_hull_meV_per_atom": 0, "magnetic_order": "antiferromagnetic"}, "notes_on_the_results": {"notes": ["Every transition is moved up by 1.28 eV, which makes the least direct gap 1.85 eV, as in HSE06. The band gap in HSE06 is 1.76 eV, and without phonons nothing is absorbed between the two.", "The transition across r²SCAN's least direct gap is weak: its Kane energy 2|p|²/m is 0.01 eV, as a mean over polarisations. No transition at that point up to 3.0 eV higher has a mean Kane energy of 1 eV.", "Some polarisation reaches 1 per μm at 1.86 eV, and at 2.07 eV all of them do, a spread of 0.22 eV.", "Up to 9 eV, the mean ε₂, smoothed, has peaks of 7.3 at 2.2 eV, 10 at 2.9 eV and 6.3 at 7.8 eV.", "Light of 589 nm lies above the direct gap, so the index there is the real part of a complex one, which we haven't tested and which can change fast with the wavelength. The mean index doesn't rise from 656 nm to 486, where it is 3.59 and 3.53, so it has no Abbe number.", "Sunlight (AM1.5G) offers 20.6 mA/cm² above the band gap of 1.76 eV, of which a film 500 nm thick on a mirror, with no reflection at its front, absorbs 17.3. With only the radiative loss of a perfect absorber with that gap, a film's efficiency would be 23.2%. That is as uncertain as the absorption near the edge.", "The shift exceeds the gap that it corrects, so the strength of the absorption near the edge is uncertain. Where that absorption is strong, the index is uncertain too, even at long wavelengths. In a magnet one shift for all transitions is crude, and those within an ion's own shell, which colour many such crystals, are missing.", "HSE06 can hold up moments and open a false gap in a compound of a 4d or 5d metal that is really a metal, as many ruthenates and molybdates are.", "The remaining notes are on the crystal's structure and ground state.", "Without a U, the gap in r²SCAN of a compound with moments on an open d shell can be several times too narrow.", "The ground state leaves out spin–orbit coupling, which is strong on Ru, and can change or remove the moments, and with them the order and any gap."]}, "run_times": {"this_property": ["HSE06 single point with band energies (24 atoms, 32 k-points, bands at 7 k-points, spin-polarised): 3.1 min on 16 vCPUs (AMD EPYC).", "r²SCAN single point with independent-particle optics, 2 runs (24 atoms, 180 k-points, spin-polarised): 24 s (1 k-point for the optics, 50 empty bands) and 7.1 min (78 empty bands) on 16 vCPUs (AMD EPYC).", "Together these used 2.8 vCPU-hours."]}}